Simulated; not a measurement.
{"material": "TiNi on InAlAs₂(110)", "family": "metallic compounds on III–V and II–VI semiconductors", "design": {"semiconductor": "InAlAs2", "face": "(110)", "contact": "TiNi"}, "name": "TiNi on InAlAs₂(110)", "semiconductor": "InAlAs2", "semiconductor_face": "(110)", "contact": "TiNi", "contact_structure": "relaxed from COD 9010010", "contact_space_group": "P2_1/m", "spin": "none, so any magnetic order is left out", "terminating_element": null, "segregated_element": null, "method": "Periodic cells of alternating semiconductor and contact, each with two interfaces and its own orientation of the contact, which takes the strain. The learned potential PET-MAD chose each cell's endings and arrangement. Our DFT code then relaxed all but the semiconductor's middle in r²SCAN (PAW, 480 eV). A barrier joins r²SCAN's Fermi level to the bulk's HSE06 band edges through the electrostatic potential in that middle, with spin–orbit coupling in the valence edge. It and the interface energy are means of the cell's two interfaces. The interface energy is against the bulk semiconductor and the strained contact, whose strain energy is the learned potential's, at the chemical potentials given, and against the pure element for any added atoms. A relaxation has settled once its forces are under 0.12 eV/Å and the next step promises under 0.03 eV, or once they are under 0.35 eV/Å and two steps have gained under 0.03 eV.", "check_against_measurements": {"summary": "This method failed its comparison with measurements on such contacts. Against 47 published barriers of cleanly laid contacts on III–V crystals, nearly all pure metals and two on an antimony-covered face, it was 0.30 eV off (root mean square), and 0.19 eV too low on average. The difference between two contacts on one crystal was 0.22 eV off, which is worse than the 0.17 eV of predicting none, though the difference between two semiconductors under one metal did beat that. These compounds, the ordered alloys and interface energies are unchecked. So these values are this method's, and aren't known to be a real contact's.", "properties": {}}, "notes": ["arsenic's chemical potential is against its layers as r²SCAN relaxed them, which lie much further apart than in grey arsenic", "every interface is clean and at 0 K; the search lets the outer 3 to 4 Å of each crystal mix, which for a reactive metal can take up most or all of the contact, as that may be only 11 Å thick", "the search is short and can miss the lowest arrangement, and the barriers have no image lowering or band bending", "the k-mesh is shifted to leave out the zone's centre, so states at a band's very edge aren't sampled; a negative barrier means that the Fermi level lies in the band, and its size is rough", "VASP supplied the band edges' small steps from the k-mesh to the true extrema, and the spin–orbit shift", "InAlAs₂ is an ordered crystal, which stands for the alloy with equal parts"], "caution": "Some of these results are doubtful; see the notes after them.", "electron_barrier_eV": 0.36, "hole_barrier_eV": 1.0, "hse06_band_gap_eV": 1.36, "interface_energy_J_per_m2": 0.21, "values_are": "means over the cells", "cells_without_a_result": 0, "barrier_standard_error_eV": 0.1, "barrier_standard_error_is": "from these cells' scatter", "chemical_potentials_against_the_elements_eV": {"In": -0.66, "Al": -0.66, "As": -0.33, "Ti": -0.41, "Ni": -0.41}, "cells": [{"contact_face": "(001)", "contact_strains_percent": [5.0, 1.2], "area_angstrom2": 73.6, "formula": "Al14As37In16Ni36Ti43", "electron_barrier_eV": 0.5, "hole_barrier_eV": 0.86, "interface_energy_J_per_m2": 0.13, "rough_electron_barriers_at_the_semiconductors_upper_and_lower_faces_from_the_field_in_its_middle_eV": [0.58, 0.42], "k_mesh": [4, 4, 1], "largest_force_eV_per_angstrom": 0.061, "relaxation_settled": true, "thickest_mixed_layer_angstrom": 1.7, "contact_atoms": 79, "contact_atoms_over_3.6_angstrom_from_the_semiconductors": 49, "structure_from_the_learned_potential": {"lattice_angstrom": [[4.156, 5.901, 0.0], [-8.311, 5.901, 0.0], [-4.469, 1.904, 37.644]], "species": ["Ni", "Ni", "Ni", "Ni", "Ni", "Ni", "Ti", "Ti", "Ti", "Ti", "Ti", "Ti", "As", "As", "As", "Ti", "As", "Ti", "Ti", "Ti", "Ti", "As", "Ti", "As", "In", "In", "As", "As", "In", "Al", "Al", "Al", "As", "As", "As", "As", "As", "As", "In", "In", "In", "Al", "As", "Al", "As", "Al", "As", "As", "As", "As", "In", "In", "In", "Al", "As", "Al", "As", "Al", "As", "As", "As", "As", "In", "In", "In", "Al", "As", "Al", "As", "Al", "As", "As", "As", "In", "As", "In", "In", "Al", "Ti", "As", "Al", "In", "As", "As", "As", "As", "Ti", "Ti", "Ti", "Ti", "Ti", "Ti", "Ni", "Ni", "Ni", "Ni", "Ni", "Ni", "Ni", "Ni", "Ni", "Ni", "Ni", "Ni", "Ti", "Ti", "Ti", "Ti", "Ti", "Ti", "Ti", "Ti", "Ti", "Ti", "Ti", "Ti", "Ni", "Ni", "Ni", "Ni", "Ni", "Ni", "Ni", "Ni", "Ni", "Ni", "Ni", "Ni", "Ti", "Ti", "Ti", "Ti", "Ti", "Ti", "Ti", "Ti", "Ti", "Ti", "Ti", "Ti", "Ni", "Ni", "Ni", "Ni", "Ni", "Ni"], "cartesian_positions_angstrom": [[-2.546, 6.46, -15.028], [-0.891, 2.641, -14.643], [-5.167, 5.537, -14.83], [1.528, 3.531, -14.522], [-3.509, 10.401, -14.537], [0.792, 7.708, -14.34], [-4.444, 7.846, -14.331], [-1.526, 8.674, -14.463], [2.534, 5.905, -14.132], [-0.5, 5.255, -14.055], [-3.199, 4.348, -13.816], [-7.176, 7.013, -13.82], [-5.072, 9.618, -12.762], [-5.954, 4.657, -12.824], [-2.513, 6.949, -12.688], [-1.396, 2.496, -12.398], [0.904, 6.591, -12.131], [-4.906, 6.532, -11.704], [-5.101, 11.51, -11.185], [-0.197, 8.934, -11.692], [0.848, 4.059, -11.822], [0.82, 1.517, -11.258], [-1.874, 5.014, -11.169], [-4.051, 5.005, -9.734], [-1.982, 8.586, -9.58], [-1.93, 2.63, -9.582], [-4.038, 10.311, -9.22], [-0.095, 4.653, -9.297], [-6.263, 8.902, -9.22], [-4.126, 5.869, -7.331], [-4.151, 11.748, -7.252], [-0.017, 5.945, -7.214], [2.089, 7.236, -7.305], [-2.081, 7.268, -7.28], [-6.241, 7.2, -7.26], [-4.156, 4.554, -5.194], [-4.156, 10.455, -5.194], [0.0, 4.554, -5.194], [-2.078, 8.852, -5.194], [2.078, 2.951, -5.194], [-2.078, 2.951, -5.194], [-4.156, 5.901, -3.117], [-2.078, 7.249, -3.117], [4.156, 5.901, -3.117], [-6.233, 7.249, -3.117], [0.0, 5.901, -3.117], [2.078, 7.249, -3.117], [-4.156, 4.554, -1.039], [-4.156, 10.455, -1.039], [0.0, 4.554, -1.039], [-2.078, 8.852, -1.039], [2.078, 2.951, -1.039], [-2.078, 2.951, -1.039], [-4.156, 5.901, 1.039], [-2.078, 7.249, 1.039], [4.156, 5.901, 1.039], [-6.233, 7.249, 1.039], [0.0, 5.901, 1.039], [2.078, 7.249, 1.039], [-4.156, 4.554, 3.117], [-4.156, 10.455, 3.117], [0.0, 4.554, 3.117], [-2.078, 8.852, 3.117], [-6.233, 8.852, 3.117], [-2.078, 2.951, 3.117], [-4.156, 5.901, 5.194], [-2.078, 7.249, 5.194], [4.156, 5.901, 5.194], [-6.233, 7.249, 5.194], [0.0, 5.901, 5.194], [2.078, 7.249, 5.194], [-0.019, 4.72, 7.292], [-4.217, 4.276, 7.009], [-6.251, 9.044, 7.143], [-4.089, 10.485, 7.296], [-2.29, 8.61, 7.392], [-1.925, 2.877, 7.358], [0.612, 5.544, 9.673], [-4.248, 4.296, 9.402], [-1.387, 1.235, 9.48], [-4.334, 10.868, 9.852], [-3.283, 7.438, 9.888], [-0.462, 7.959, 10.295], [-5.931, 5.938, 10.24], [1.802, 3.352, 9.932], [-1.972, 4.62, 10.272], [0.42, 1.829, 11.462], [1.792, 7.104, 11.834], [-2.31, 9.814, 11.861], [-5.09, 8.929, 12.006], [-3.805, 5.231, 12.045], [-0.997, 6.163, 11.997], [-0.154, 8.624, 12.534], [-5.965, 6.491, 12.528], [-4.379, 11.345, 12.388], [-1.682, 3.641, 12.42], [1.073, 4.619, 12.142], [-3.086, 7.533, 12.574], [-0.933, 1.632, 13.761], [1.546, 2.591, 13.757], [0.574, 6.574, 13.925], [-5.173, 4.566, 13.971], [-3.621, 9.506, 14.004], [-2.446, 5.578, 14.01], [-0.309, 4.161, 14.368], [-3.013, 3.123, 14.537], [2.486, 4.982, 14.336], [-7.276, 6.031, 14.521], [-1.62, 7.978, 14.529], [-4.55, 7.121, 14.524], [-1.079, 1.568, 16.279], [-5.237, 4.523, 16.418], [0.335, 6.438, 16.436], [1.626, 2.682, 16.296], [-3.812, 9.414, 16.492], [-2.536, 5.608, 16.466], [2.5, 5.047, 16.867], [-1.686, 7.982, 16.995], [-0.601, 4.048, 16.886], [-7.296, 5.991, 16.98], [-4.717, 6.993, 16.966], [-3.194, 3.033, 16.99], [0.26, 2.098, 18.318], [-3.915, 5.04, 18.475], [1.861, 6.995, 18.442], [-5.416, 8.934, 18.438], [-2.342, 9.923, 18.52], [-1.199, 6.002, 18.516], [3.777, 5.385, 19.005], [-0.374, 8.371, 19.067], [0.909, 4.57, 18.841], [-6.01, 6.491, 19.06], [-3.249, 7.519, 18.994], [-1.861, 3.601, 19.032], [0.034, 2.01, 20.69], [-4.051, 5.012, 20.941], [1.536, 6.78, 20.875], [-5.384, 8.944, 20.871], [-2.546, 9.738, 21.032], [-1.339, 6.044, 21.046], [3.89, 5.462, 21.508], [-0.371, 8.375, 21.625], [0.586, 4.48, 21.305], [-6.157, 6.405, 21.481], [-3.496, 7.432, 21.586], [-2.121, 3.509, 21.479]]}, "structure_relaxed_in_r2scan": {"lattice_angstrom": [[4.156, 5.901, 0.0], [-8.311, 5.901, 0.0], [-4.619, 1.794, 37.639]], "species": ["Ni", "Ni", "Ni", "Ni", "Ni", "Ni", "Ti", "Ti", "Ti", "Ti", "Ti", "Ti", "As", "As", "As", "Ti", "As", "Ti", "Ti", "Ti", "Ti", "As", "Ti", "As", "In", "In", "As", "As", "In", "Al", "Al", "Al", "As", "As", "As", "As", "As", "As", "In", "In", "In", "Al", "As", "Al", "As", "Al", "As", "As", "As", "As", "In", "In", "In", "Al", "As", "Al", "As", "Al", "As", "As", "As", "As", "In", "In", "In", "Al", "As", "Al", "As", "Al", "As", "As", "As", "In", "As", "In", "In", "Al", "Ti", "As", "Al", "In", "As", "As", "As", "As", "Ti", "Ti", "Ti", "Ti", "Ti", "Ti", "Ni", "Ni", "Ni", "Ni", "Ni", "Ni", "Ni", "Ni", "Ni", "Ni", "Ni", "Ni", "Ti", "Ti", "Ti", "Ti", "Ti", "Ti", "Ti", "Ti", "Ti", "Ti", "Ti", "Ti", "Ni", "Ni", "Ni", "Ni", "Ni", "Ni", "Ni", "Ni", "Ni", "Ni", "Ni", "Ni", "Ti", "Ti", "Ti", "Ti", "Ti", "Ti", "Ti", "Ti", "Ti", "Ti", "Ti", "Ti", "Ni", "Ni", "Ni", "Ni", "Ni", "Ni"], "cartesian_positions_angstrom": [[-2.552, 6.493, -15.011], [-0.882, 2.74, -14.636], [-5.165, 5.616, -14.808], [1.559, 3.588, -14.557], [-3.495, 10.466, -14.59], [0.803, 7.739, -14.367], [-4.437, 7.918, -14.341], [-1.525, 8.685, -14.458], [2.544, 5.94, -14.168], [-0.509, 5.304, -14.118], [-3.162, 4.335, -13.841], [-7.2, 7.07, -13.889], [-5.059, 9.684, -12.749], [-5.922, 4.654, -12.836], [-2.51, 6.957, -12.666], [-1.365, 2.431, -12.378], [0.89, 6.573, -12.144], [-4.868, 6.484, -11.676], [-5.112, 11.563, -11.148], [-0.192, 8.929, -11.694], [0.839, 4.05, -11.904], [0.902, 1.509, -11.29], [-1.856, 4.983, -11.18], [-4.046, 4.982, -9.727], [-1.96, 8.605, -9.548], [-1.938, 2.56, -9.598], [-4.024, 10.332, -9.209], [-0.143, 4.615, -9.318], [-6.267, 8.937, -9.248], [-4.149, 5.878, -7.342], [-4.164, 11.767, -7.247], [-0.035, 5.914, -7.239], [2.057, 7.232, -7.293], [-2.093, 7.254, -7.267], [-6.251, 7.224, -7.269], [-4.156, 4.554, -5.194], [-4.156, 10.455, -5.194], [0.0, 4.554, -5.194], [-2.078, 8.852, -5.194], [2.078, 2.951, -5.194], [-2.078, 2.951, -5.194], [-4.156, 5.901, -3.117], [-2.078, 7.249, -3.117], [4.156, 5.901, -3.117], [-6.233, 7.249, -3.117], [0.0, 5.901, -3.117], [2.078, 7.249, -3.117], [-4.156, 4.554, -1.039], [-4.156, 10.455, -1.039], [0.0, 4.554, -1.039], [-2.078, 8.852, -1.039], [2.078, 2.951, -1.039], [-2.078, 2.951, -1.039], [-4.156, 5.901, 1.039], [-2.078, 7.249, 1.039], [4.156, 5.901, 1.039], [-6.233, 7.249, 1.039], [0.0, 5.901, 1.039], [2.078, 7.249, 1.039], [-4.156, 4.554, 3.117], [-4.156, 10.455, 3.117], [0.0, 4.554, 3.117], [-2.078, 8.852, 3.117], [-6.233, 8.852, 3.117], [-2.078, 2.951, 3.117], [-4.156, 5.901, 5.194], [-2.078, 7.249, 5.194], [4.156, 5.901, 5.194], [-6.233, 7.249, 5.194], [0.0, 5.901, 5.194], [2.078, 7.249, 5.194], [-0.023, 4.74, 7.309], [-4.238, 4.245, 6.968], [-6.239, 9.091, 7.123], [-4.047, 10.48, 7.294], [-2.294, 8.548, 7.417], [-1.934, 2.867, 7.405], [0.647, 5.591, 9.646], [-4.246, 4.313, 9.362], [-1.277, 1.225, 9.483], [-4.304, 10.843, 9.855], [-3.226, 7.455, 9.896], [-0.416, 7.976, 10.288], [-5.878, 5.943, 10.247], [1.794, 3.384, 9.981], [-1.982, 4.582, 10.271], [0.469, 1.816, 11.516], [1.828, 7.14, 11.838], [-2.28, 9.837, 11.871], [-5.04, 8.948, 12.0], [-3.773, 5.249, 12.071], [-0.986, 6.18, 11.983], [-0.163, 8.618, 12.54], [-5.914, 6.521, 12.551], [-4.388, 11.37, 12.4], [-1.641, 3.642, 12.438], [1.098, 4.662, 12.148], [-3.048, 7.556, 12.583], [-0.91, 1.637, 13.804], [1.64, 2.619, 13.814], [0.555, 6.565, 13.917], [-5.166, 4.564, 13.982], [-3.637, 9.514, 14.008], [-2.363, 5.6, 14.014], [-0.252, 4.134, 14.36], [-2.974, 3.14, 14.496], [2.505, 5.0, 14.351], [-7.25, 6.049, 14.496], [-1.596, 8.002, 14.53], [-4.487, 7.095, 14.518], [-1.079, 1.58, 16.334], [-5.226, 4.53, 16.428], [0.354, 6.456, 16.428], [1.66, 2.665, 16.349], [-3.799, 9.45, 16.458], [-2.477, 5.583, 16.454], [2.459, 5.046, 16.891], [-1.697, 7.988, 16.986], [-0.519, 4.048, 16.895], [-7.296, 6.004, 16.967], [-4.653, 7.006, 16.944], [-3.172, 3.04, 16.965], [0.252, 2.089, 18.343], [-3.887, 5.05, 18.456], [1.823, 7.011, 18.473], [-5.323, 8.954, 18.449], [-2.378, 9.941, 18.514], [-1.118, 6.032, 18.507], [3.781, 5.413, 18.992], [-0.376, 8.427, 19.039], [0.928, 4.556, 18.881], [-5.984, 6.5, 19.007], [-3.218, 7.51, 18.972], [-1.851, 3.635, 19.002], [-0.084, 1.96, 20.712], [-4.176, 4.978, 20.951], [1.39, 6.766, 20.899], [-5.494, 8.889, 20.884], [-2.687, 9.736, 21.052], [-1.438, 6.007, 21.021], [3.693, 5.413, 21.499], [-0.531, 8.357, 21.605], [0.478, 4.418, 21.309], [-6.33, 6.36, 21.418], [-3.612, 7.392, 21.55], [-2.238, 3.456, 21.443]]}}, {"contact_face": "(001)", "contact_strains_percent": [4.6, 1.6], "area_angstrom2": 49.0, "formula": "Al12As27In11Ni23Ti29", "electron_barrier_eV": 0.17, "hole_barrier_eV": 1.19, "interface_energy_J_per_m2": 0.13, "rough_electron_barriers_at_the_semiconductors_upper_and_lower_faces_from_the_field_in_its_middle_eV": [0.09, 0.25], "k_mesh": [4, 4, 1], "largest_force_eV_per_angstrom": 0.03, "relaxation_settled": true, "thickest_mixed_layer_angstrom": 2.3, "contact_atoms": 52, "contact_atoms_over_3.6_angstrom_from_the_semiconductors": 28, "structure_from_the_learned_potential": {"lattice_angstrom": [[4.156, 5.901, 0.0], [-4.156, 5.901, 0.0], [-2.359, -1.126, 40.115]], "species": ["Ti", "Ti", "Ti", "Ti", "Ni", "Ni", "Ni", "Ni", "Ni", "As", "Ni", "Ni", "Ti", "Ti", "Ti", "Ti", "Al", "Al", "As", "As", "As", "As", "In", "In", "Al", "Al", "As", "As", "As", "As", "In", "In", "Al", "As", "Al", "As", "As", "As", "In", "In", "Al", "As", "Al", "As", "As", "As", "In", "In", "Al", "As", "Al", "As", "As", "In", "As", "In", "Al", "As", "As", "Al", "As", "Ti", "In", "Ti", "Ti", "As", "Ti", "Ti", "As", "As", "Ti", "Ti", "Ti", "Ti", "Ni", "Ni", "Ni", "Ni", "Ni", "Ni", "Ni", "Ni", "Ti", "Ti", "Ti", "Ti", "Ti", "Ti", "Ti", "Ti", "Ni", "Ni", "Ni", "Ni", "Ni", "Ni", "Ni", "Ni", "Ti", "Ti", "Ti", "Ti"], "cartesian_positions_angstrom": [[0.015, 9.398, -16.292], [0.02, 6.326, -16.144], [0.01, 3.418, -16.07], [0.006, 0.446, -16.037], [2.08, 4.744, -15.502], [2.044, 7.968, -15.492], [-2.058, 4.754, -15.501], [-2.022, 7.959, -15.489], [0.009, 1.975, -14.122], [0.01, 8.047, -14.044], [0.009, 10.632, -13.912], [0.01, 4.816, -13.9], [-2.068, 6.308, -13.623], [2.087, 6.31, -13.628], [-1.935, 3.413, -13.32], [1.958, 3.412, -13.319], [0.009, 11.603, -11.665], [0.012, 5.7, -11.62], [-2.111, 7.319, -11.37], [2.134, 7.321, -11.373], [0.006, 10.472, -9.408], [0.006, 4.574, -9.384], [-2.072, 8.893, -9.264], [2.082, 8.893, -9.265], [0.002, 11.781, -7.284], [0.002, 5.893, -7.272], [-2.078, 7.226, -7.265], [2.084, 7.227, -7.265], [0.0, 10.455, -5.194], [0.0, 4.554, -5.194], [2.078, 2.951, -5.194], [2.078, 8.852, -5.194], [4.156, 5.901, -3.117], [-2.078, 7.249, -3.117], [0.0, 5.901, -3.117], [2.078, 7.249, -3.117], [0.0, 10.455, -1.039], [0.0, 4.554, -1.039], [2.078, 2.951, -1.039], [2.078, 8.852, -1.039], [4.156, 5.901, 1.039], [-2.078, 7.249, 1.039], [0.0, 5.901, 1.039], [2.078, 7.249, 1.039], [0.0, 10.455, 3.117], [0.0, 4.554, 3.117], [2.078, 2.951, 3.117], [2.078, 8.852, 3.117], [4.156, 5.901, 5.194], [-2.078, 7.249, 5.194], [0.0, 5.901, 5.194], [2.078, 7.249, 5.194], [-0.01, 10.439, 7.189], [2.082, 8.868, 7.25], [-0.008, 4.558, 7.405], [-2.105, 8.846, 7.28], [-0.007, 11.952, 9.11], [2.001, 7.271, 9.376], [-1.93, 7.172, 9.418], [0.094, 5.3, 9.815], [-0.279, 10.042, 10.591], [0.162, 7.644, 11.129], [1.108, 2.892, 11.411], [2.425, 5.928, 11.504], [-2.634, 5.84, 11.674], [-2.066, 3.533, 12.643], [0.031, 5.034, 12.658], [-0.435, 9.752, 13.14], [-0.987, 7.232, 13.289], [-0.299, 0.578, 13.434], [-2.365, 5.345, 14.732], [1.951, 8.331, 14.957], [1.893, 5.328, 14.97], [-2.625, 8.384, 14.913], [-0.167, 6.813, 15.41], [-0.272, 4.092, 15.448], [-0.277, 9.731, 15.574], [-0.261, 0.872, 15.685], [1.804, 6.811, 16.994], [-2.32, 3.96, 16.942], [-2.298, 6.839, 16.917], [1.799, 3.849, 16.998], [-0.238, 8.276, 17.497], [-0.244, 11.231, 17.62], [-0.297, 2.439, 17.532], [-0.259, 5.376, 17.521], [1.796, 6.78, 19.508], [-2.329, 3.843, 19.484], [-2.316, 6.786, 19.432], [1.802, 3.849, 19.482], [-0.246, 8.277, 20.003], [-0.27, 11.224, 20.065], [-0.28, 2.317, 20.008], [-0.256, 5.302, 20.042], [1.806, 5.272, 21.588], [1.81, 8.267, 21.524], [-2.337, 5.343, 21.546], [-2.342, 8.236, 21.443], [-0.245, 6.778, 22.072], [-0.247, 9.718, 22.078], [-0.29, 0.874, 22.094], [-0.288, 3.812, 22.07]]}, "structure_relaxed_in_r2scan": {"lattice_angstrom": [[4.156, 5.901, 0.0], [-4.156, 5.901, 0.0], [-2.343, -1.632, 40.032]], "species": ["Ti", "Ti", "Ti", "Ti", "Ni", "Ni", "Ni", "Ni", "Ni", "As", "Ni", "Ni", "Ti", "Ti", "Ti", "Ti", "Al", "Al", "As", "As", "As", "As", "In", "In", "Al", "Al", "As", "As", "As", "As", "In", "In", "Al", "As", "Al", "As", "As", "As", "In", "In", "Al", "As", "Al", "As", "As", "As", "In", "In", "Al", "As", "Al", "As", "As", "In", "As", "In", "Al", "As", "As", "Al", "As", "Ti", "In", "Ti", "Ti", "As", "Ti", "Ti", "As", "As", "Ti", "Ti", "Ti", "Ti", "Ni", "Ni", "Ni", "Ni", "Ni", "Ni", "Ni", "Ni", "Ti", "Ti", "Ti", "Ti", "Ti", "Ti", "Ti", "Ti", "Ni", "Ni", "Ni", "Ni", "Ni", "Ni", "Ni", "Ni", "Ti", "Ti", "Ti", "Ti"], "cartesian_positions_angstrom": [[0.006, 9.424, -16.233], [0.013, 6.332, -16.118], [0.006, 3.445, -16.058], [-0.0, 0.482, -16.006], [2.066, 4.726, -15.496], [2.047, 7.973, -15.533], [-2.054, 4.732, -15.496], [-2.036, 7.964, -15.532], [0.005, 1.947, -14.163], [0.006, 7.98, -14.046], [0.005, 10.601, -13.877], [0.006, 4.819, -13.869], [-2.108, 6.259, -13.638], [2.119, 6.26, -13.639], [-1.926, 3.326, -13.372], [1.939, 3.326, -13.374], [0.005, 11.612, -11.635], [0.006, 5.725, -11.599], [-2.11, 7.291, -11.371], [2.121, 7.291, -11.371], [0.003, 10.47, -9.382], [0.003, 4.573, -9.369], [-2.074, 8.889, -9.276], [2.08, 8.889, -9.276], [0.002, 11.785, -7.289], [0.002, 5.893, -7.282], [-2.077, 7.233, -7.256], [2.082, 7.234, -7.257], [0.0, 10.455, -5.194], [0.0, 4.554, -5.194], [2.078, 2.951, -5.194], [2.078, 8.852, -5.194], [4.156, 5.901, -3.117], [-2.078, 7.249, -3.117], [0.0, 5.901, -3.117], [2.078, 7.249, -3.117], [0.0, 10.455, -1.039], [0.0, 4.554, -1.039], [2.078, 2.951, -1.039], [2.078, 8.852, -1.039], [4.156, 5.901, 1.039], [-2.078, 7.249, 1.039], [0.0, 5.901, 1.039], [2.078, 7.249, 1.039], [0.0, 10.455, 3.117], [0.0, 4.554, 3.117], [2.078, 2.951, 3.117], [2.078, 8.852, 3.117], [4.156, 5.901, 5.194], [-2.078, 7.249, 5.194], [0.0, 5.901, 5.194], [2.078, 7.249, 5.194], [-0.006, 10.438, 7.18], [2.109, 8.886, 7.246], [0.005, 4.59, 7.387], [-2.111, 8.855, 7.29], [-0.03, 11.921, 9.136], [2.072, 7.344, 9.392], [-1.932, 7.133, 9.378], [-0.017, 5.251, 9.856], [-0.363, 9.978, 10.547], [0.18, 7.632, 11.081], [1.089, 2.841, 11.373], [2.37, 5.867, 11.465], [-2.622, 5.772, 11.634], [-2.09, 3.438, 12.621], [-0.013, 4.965, 12.643], [-0.421, 9.698, 13.096], [-0.987, 7.198, 13.262], [-0.287, 0.528, 13.371], [-2.358, 5.333, 14.697], [1.976, 8.332, 14.969], [1.874, 5.328, 14.934], [-2.601, 8.354, 14.894], [-0.172, 6.828, 15.405], [-0.262, 4.088, 15.41], [-0.279, 9.778, 15.539], [-0.278, 0.846, 15.623], [1.798, 6.813, 16.986], [-2.316, 3.959, 16.928], [-2.313, 6.833, 16.918], [1.792, 3.872, 16.956], [-0.255, 8.299, 17.448], [-0.233, 11.259, 17.565], [-0.279, 2.456, 17.474], [-0.283, 5.389, 17.471], [1.796, 6.843, 19.472], [-2.33, 3.884, 19.449], [-2.315, 6.838, 19.446], [1.808, 3.9, 19.441], [-0.244, 8.328, 19.971], [-0.258, 11.228, 20.009], [-0.28, 2.386, 19.962], [-0.258, 5.32, 19.988], [1.814, 5.324, 21.532], [1.82, 8.368, 21.529], [-2.334, 5.301, 21.535], [-2.34, 8.296, 21.428], [-0.235, 6.755, 21.99], [-0.297, 9.693, 22.067], [-0.284, 0.856, 21.996], [-0.223, 3.789, 22.054]]}}, {"contact_face": "(011)", "contact_strains_percent": [1.6, 1.4], "area_angstrom2": 73.6, "formula": "Al15As37In16Ni33Ti40", "electron_barrier_eV": 0.41, "hole_barrier_eV": 0.95, "interface_energy_J_per_m2": 0.37, "rough_electron_barriers_at_the_semiconductors_upper_and_lower_faces_from_the_field_in_its_middle_eV": [0.65, 0.17], "depth_of_the_deepest_atom_whose_bonding_differs_from_the_bulks_angstrom": 4.2, "k_mesh": [4, 2, 1], "largest_force_eV_per_angstrom": 0.067, "relaxation_settled": true, "thickest_mixed_layer_angstrom": 4.0, "contact_atoms": 73, "contact_atoms_over_3.6_angstrom_from_the_semiconductors": 41, "structure_from_the_learned_potential": {"lattice_angstrom": [[0.0, 5.901, 0.0], [-12.467, 0.0, 0.0], [-0.898, 0.156, 36.204]], "species": ["Ti", "Ti", "Ti", "Ti", "Ti", "Ti", "Ti", "Ti", "Ni", "Ni", "Ni", "Ni", "As", "Ni", "Ni", "Ni", "As", "Ti", "Ti", "Ti", "As", "Ti", "Ti", "Ti", "Ti", "As", "As", "Ni", "As", "As", "Ti", "In", "In", "In", "As", "Al", "Al", "Al", "As", "As", "As", "As", "As", "In", "In", "In", "Al", "As", "Al", "As", "Al", "As", "As", "As", "As", "In", "In", "In", "Al", "As", "Al", "As", "Al", "As", "As", "As", "As", "In", "In", "In", "Al", "As", "Al", "As", "Al", "As", "As", "As", "As", "In", "In", "In", "Al", "Al", "Al", "As", "As", "In", "As", "As", "Ni", "As", "As", "Ti", "Ti", "Ti", "Ti", "Ti", "Ti", "Ti", "Ti", "Ni", "Ni", "Ni", "Ni", "Ni", "Ni", "Ni", "Ni", "Ti", "Ti", "Ti", "Ti", "Ti", "Ti", "Ti", "Ti", "Ni", "Ni", "Ni", "Ni", "Ni", "Ni", "Ni", "Ni", "Ti", "Ti", "Ti", "Ti", "Ti", "Ti", "Ti", "Ti", "Ni", "Ni", "Ni", "Ni", "Ni", "Ni", "Ni", "Ni"], "cartesian_positions_angstrom": [[-1.236, 4.926, -15.379], [-7.359, 3.146, -15.061], [-7.232, 0.213, -14.949], [-1.089, 1.881, -14.836], [-10.55, 3.124, -14.822], [-4.517, 4.822, -14.916], [-4.417, 1.887, -14.666], [-10.83, 0.159, -14.55], [-8.825, 1.622, -13.68], [-2.753, 3.609, -13.722], [-2.761, 5.998, -13.724], [-8.862, 4.612, -13.598], [-0.062, 3.903, -13.406], [-6.398, 1.766, -13.114], [-6.377, 4.481, -13.11], [-0.442, 6.16, -12.939], [-2.584, 1.806, -12.258], [-4.644, 6.038, -12.055], [-4.742, 3.233, -11.824], [-7.922, 5.975, -11.782], [-10.059, 1.526, -11.735], [-10.781, 4.738, -11.714], [-7.984, 3.143, -11.716], [-1.951, 4.422, -11.565], [0.055, 2.227, -11.535], [-6.236, 1.553, -10.649], [-0.401, 5.992, -10.438], [-10.056, 2.835, -9.791], [-3.878, 4.823, -9.802], [-8.59, 4.626, -9.647], [-10.534, 0.31, -9.474], [-2.187, 2.56, -9.4], [-12.159, 3.814, -8.965], [-6.162, 3.647, -8.722], [-10.247, 1.656, -7.489], [-4.22, 5.758, -7.354], [-8.26, 5.879, -7.319], [-12.406, 5.936, -7.237], [-6.195, 1.318, -7.313], [-2.154, 1.207, -7.212], [-8.311, 4.554, -5.194], [-4.156, 4.554, -5.194], [0.0, 4.554, -5.194], [-10.389, 2.951, -5.194], [-6.233, 2.951, -5.194], [-2.078, 2.951, -5.194], [-8.311, 0.0, -3.117], [-10.389, 1.348, -3.117], [-4.156, 0.0, -3.117], [-6.233, 1.348, -3.117], [0.0, 0.0, -3.117], [-2.078, 1.348, -3.117], [-8.311, 4.554, -1.039], [-4.156, 4.554, -1.039], [0.0, 4.554, -1.039], [-10.389, 2.951, -1.039], [-6.233, 2.951, -1.039], [-2.078, 2.951, -1.039], [-8.311, 0.0, 1.039], [-10.389, 1.348, 1.039], [-4.156, 0.0, 1.039], [-6.233, 1.348, 1.039], [0.0, 0.0, 1.039], [-2.078, 1.348, 1.039], [-8.311, 4.554, 3.117], [-4.156, 4.554, 3.117], [0.0, 4.554, 3.117], [-10.389, 2.951, 3.117], [-6.233, 2.951, 3.117], [-2.078, 2.951, 3.117], [-8.311, 0.0, 5.194], [-10.389, 1.348, 5.194], [-4.156, 0.0, 5.194], [-6.233, 1.348, 5.194], [0.0, 0.0, 5.194], [-2.078, 1.348, 5.194], [-8.349, 4.397, 7.098], [-12.444, 4.405, 7.173], [-4.148, 4.667, 7.306], [-6.186, 2.977, 7.278], [-2.143, 2.914, 7.355], [-10.405, 2.752, 7.388], [-8.287, 5.716, 9.09], [-12.023, 5.357, 9.354], [-4.475, 6.089, 9.364], [-6.574, 1.496, 9.486], [-10.259, 1.112, 9.594], [-2.56, 2.446, 10.052], [-1.489, 5.964, 10.615], [-8.244, 4.133, 10.934], [-4.972, 1.96, 11.106], [-11.733, 3.56, 11.094], [-4.969, 4.368, 11.098], [-9.685, 2.245, 11.942], [-3.456, 0.322, 12.117], [-6.882, 6.129, 12.1], [-10.048, 5.276, 12.221], [-0.726, 1.938, 12.416], [-6.698, 3.114, 12.633], [-3.343, 3.198, 12.703], [-0.645, 4.979, 12.826], [-5.164, 4.894, 13.516], [-11.312, 3.395, 13.517], [-11.381, 0.868, 13.583], [-5.159, 1.516, 13.594], [-8.828, 0.794, 13.858], [-8.893, 3.479, 14.036], [-2.596, 1.52, 14.131], [-2.705, 4.925, 14.191], [-7.194, 5.029, 15.025], [-0.988, 3.276, 15.14], [-7.167, 2.048, 15.308], [-0.826, 0.364, 15.393], [-10.547, 5.038, 15.252], [-4.398, 3.284, 15.394], [-10.468, 2.119, 15.519], [-4.353, 0.321, 15.568], [-8.805, 0.503, 16.474], [-8.824, 3.686, 16.58], [-2.575, 1.89, 16.59], [-2.585, 4.665, 16.637], [-0.058, 1.948, 17.128], [-0.028, 4.641, 17.044], [-6.309, 3.671, 17.021], [-6.352, 0.485, 17.077], [-10.837, 0.368, 18.125], [-10.768, 3.326, 18.339], [-4.639, 2.057, 18.116], [-4.532, 4.986, 18.303], [-8.009, 2.034, 18.337], [-7.946, 5.006, 18.483], [-1.695, 3.305, 18.503], [-1.709, 0.389, 18.324], [-6.246, 0.704, 19.579], [-6.257, 3.425, 19.544], [-12.485, 1.711, 19.684], [-12.4, 4.865, 19.553], [-9.958, 1.681, 20.07], [-9.963, 4.907, 20.113], [-3.758, 3.384, 20.043], [-3.74, 0.773, 20.009]]}, "structure_relaxed_in_r2scan": {"lattice_angstrom": [[0.0, 5.901, 0.0], [-12.467, 0.0, 0.0], [-0.866, 0.144, 36.195]], "species": ["Ti", "Ti", "Ti", "Ti", "Ti", "Ti", "Ti", "Ti", "Ni", "Ni", "Ni", "Ni", "As", "Ni", "Ni", "Ni", "As", "Ti", "Ti", "Ti", "As", "Ti", "Ti", "Ti", "Ti", "As", "As", "Ni", "As", "As", "Ti", "In", "In", "In", "As", "Al", "Al", "Al", "As", "As", "As", "As", "As", "In", "In", "In", "Al", "As", "Al", "As", "Al", "As", "As", "As", "As", "In", "In", "In", "Al", "As", "Al", "As", "Al", "As", "As", "As", "As", "In", "In", "In", "Al", "As", "Al", "As", "Al", "As", "As", "As", "As", "In", "In", "In", "Al", "Al", "Al", "As", "As", "In", "As", "As", "Ni", "As", "As", "Ti", "Ti", "Ti", "Ti", "Ti", "Ti", "Ti", "Ti", "Ni", "Ni", "Ni", "Ni", "Ni", "Ni", "Ni", "Ni", "Ti", "Ti", "Ti", "Ti", "Ti", "Ti", "Ti", "Ti", "Ni", "Ni", "Ni", "Ni", "Ni", "Ni", "Ni", "Ni", "Ti", "Ti", "Ti", "Ti", "Ti", "Ti", "Ti", "Ti", "Ni", "Ni", "Ni", "Ni", "Ni", "Ni", "Ni", "Ni"], "cartesian_positions_angstrom": [[-1.304, 4.955, -15.317], [-7.342, 3.14, -15.054], [-7.26, 0.214, -14.965], [-1.136, 1.952, -14.749], [-10.531, 3.101, -14.826], [-4.553, 4.912, -14.933], [-4.463, 1.931, -14.633], [-10.795, 0.164, -14.589], [-8.841, 1.606, -13.686], [-2.971, 3.71, -13.683], [-2.727, 6.078, -13.7], [-8.813, 4.599, -13.583], [0.047, 3.962, -13.426], [-6.398, 1.696, -13.129], [-6.333, 4.516, -13.126], [-0.371, 6.206, -12.939], [-2.582, 1.889, -12.261], [-4.583, 6.005, -11.989], [-4.723, 3.247, -11.75], [-7.877, 5.949, -11.76], [-9.982, 1.515, -11.656], [-10.752, 4.795, -11.675], [-7.935, 3.124, -11.709], [-1.838, 4.412, -11.659], [0.119, 2.266, -11.564], [-6.197, 1.532, -10.636], [-0.413, 6.052, -10.426], [-10.041, 2.838, -9.744], [-3.768, 4.798, -9.802], [-8.578, 4.602, -9.629], [-10.528, 0.303, -9.432], [-2.18, 2.53, -9.422], [-12.174, 3.823, -9.018], [-6.124, 3.708, -8.673], [-10.246, 1.652, -7.46], [-4.267, 5.73, -7.372], [-8.27, 5.886, -7.319], [-12.42, 5.942, -7.253], [-6.215, 1.333, -7.334], [-2.182, 1.197, -7.209], [-8.311, 4.554, -5.194], [-4.156, 4.554, -5.194], [0.0, 4.554, -5.194], [-10.389, 2.951, -5.194], [-6.233, 2.951, -5.194], [-2.078, 2.951, -5.194], [-8.311, 0.0, -3.117], [-10.389, 1.348, -3.117], [-4.156, 0.0, -3.117], [-6.233, 1.348, -3.117], [0.0, 0.0, -3.117], [-2.078, 1.348, -3.117], [-8.311, 4.554, -1.039], [-4.156, 4.554, -1.039], [0.0, 4.554, -1.039], [-10.389, 2.951, -1.039], [-6.233, 2.951, -1.039], [-2.078, 2.951, -1.039], [-8.311, 0.0, 1.039], [-10.389, 1.348, 1.039], [-4.156, 0.0, 1.039], [-6.233, 1.348, 1.039], [0.0, 0.0, 1.039], [-2.078, 1.348, 1.039], [-8.311, 4.554, 3.117], [-4.156, 4.554, 3.117], [0.0, 4.554, 3.117], [-10.389, 2.951, 3.117], [-6.233, 2.951, 3.117], [-2.078, 2.951, 3.117], [-8.311, 0.0, 5.194], [-10.389, 1.348, 5.194], [-4.156, 0.0, 5.194], [-6.233, 1.348, 5.194], [0.0, 0.0, 5.194], [-2.078, 1.348, 5.194], [-8.337, 4.39, 7.091], [-12.429, 4.428, 7.179], [-4.106, 4.657, 7.286], [-6.156, 2.993, 7.265], [-2.113, 2.896, 7.385], [-10.396, 2.765, 7.39], [-8.287, 5.71, 9.095], [-12.04, 5.411, 9.363], [-4.439, 6.024, 9.369], [-6.485, 1.402, 9.356], [-10.246, 1.134, 9.569], [-2.604, 2.463, 10.065], [-1.543, 5.96, 10.589], [-8.263, 4.162, 10.977], [-5.086, 1.934, 11.164], [-11.764, 3.607, 11.076], [-4.996, 4.327, 11.088], [-9.741, 2.31, 11.964], [-3.51, 0.311, 12.104], [-6.907, 6.165, 12.157], [-10.116, 5.339, 12.228], [-0.745, 1.944, 12.389], [-6.703, 3.134, 12.678], [-3.377, 3.172, 12.7], [-0.685, 4.991, 12.8], [-5.184, 4.882, 13.55], [-11.354, 3.396, 13.569], [-11.404, 0.896, 13.621], [-5.188, 1.497, 13.658], [-8.828, 0.863, 13.822], [-8.89, 3.485, 14.081], [-2.616, 1.459, 14.13], [-2.729, 4.878, 14.223], [-7.19, 5.076, 15.049], [-1.015, 3.238, 15.113], [-7.154, 2.085, 15.335], [-0.804, 0.33, 15.395], [-10.542, 5.046, 15.256], [-4.38, 3.248, 15.394], [-10.482, 2.118, 15.531], [-4.323, 0.278, 15.594], [-8.805, 0.526, 16.469], [-8.816, 3.722, 16.602], [-2.58, 1.86, 16.582], [-2.604, 4.601, 16.663], [-0.074, 1.922, 17.152], [-0.047, 4.57, 17.05], [-6.282, 3.74, 17.024], [-6.331, 0.517, 17.102], [-10.864, 0.329, 18.11], [-10.768, 3.302, 18.323], [-4.632, 2.11, 18.112], [-4.51, 5.023, 18.348], [-8.01, 2.071, 18.337], [-7.924, 5.047, 18.496], [-1.701, 3.25, 18.561], [-1.702, 0.341, 18.321], [-6.222, 0.8, 19.594], [-6.243, 3.453, 19.546], [-12.464, 1.686, 19.704], [-12.417, 4.829, 19.556], [-9.928, 1.645, 20.049], [-9.945, 4.882, 20.104], [-3.746, 3.411, 20.086], [-3.695, 0.858, 20.025]]}}], "notes_on_the_results": {"notes": ["in cells 1, 2 and 3 the two interfaces together are rich in the semiconductor's anions, as the search could choose among a face's endings and add atoms; a real contact with fewer to draw on could have another barrier", "the chemical potentials given are in the middle of the range that the two crystals allow; the search could add or remove atoms at those, as if from a reservoir, and the interface energy includes what that gained; had the two crystals been their only source, with pure elements left over, the same cells would give about 1.0 J/m², or less if those elements reacted in turn", "in all of its cells the two crystals have mixed, so the interface isn't abrupt: the barrier there is that of the mixed layer found, and not of the contact's own crystal and face, and the interface energy includes the heat of that reaction, as far as this thin cell and short search let it go"]}, "run_times": ["structure search with the learned potential PET-MAD, 5 runs (92 to 204 atoms): 528 to 1,214 s each on 16 vCPUs (AMD EPYC).", "r²SCAN relaxation in our DFT code, 3 runs (102 to 146 atoms): 165 to 435 s each on 16 vCPUs (AMD EPYC, Intel Xeon).", "r²SCAN single point in our DFT code (146 atoms): 486 s on 60 vCPUs (AMD EPYC).", "r²SCAN single point in our DFT code, 2 runs (102 to 141 atoms): 141 to 145 s each on 16 vCPUs (AMD EPYC, Intel Xeon)."]}